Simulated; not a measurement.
{"formula": "Ba2Rh5Ge4", "space_group": "Fmmm", "property": "relaxed structure and formation energy", "method": {"name": "r²SCAN", "program": "dft", "known_error": "On alloys and other crystals with few anions or none in our tests, it missed measured formation enthalpies by 0.05 eV per atom and volumes by 1.5% on average. Its competing phases and elements may have used any of our builds. Put on one zero, their energies agreed within 0.13 meV per atom in nine of ten, but about one magnetic run in fifty ended in another state."}, "notes": ["A learned potential took the relaxation's first steps, and DFT finished it. No distortion of lower symmetry was looked for, except any that an order of spins or orbitals brings, so the crystal may be unstable against one.", "The hull is built from a list of measured and predicted phases of these elements, in the same method. Most of those were relaxed by a learned potential and then loosely by DFT, which in a few left the potential's cell as it was.", "In our tests the cohesive energies of 22 transition metals missed by 0.4 eV per atom on average, and a compound carries its elements' errors in proportion.", "The states at the Fermi level are averaged over about 0.1 eV.", "A label such as Rh1 counts that element's sites, in the structure's order.", "The formation energy is relative to bcc Ba, fcc Rh and diamond Ge.", "Our list of phases has no other structure of this formula, so none was compared."], "values": {"formation_energy_eV_per_atom": -0.721, "energy_above_hull_meV_per_atom": 44, "cohesive_energy_eV_per_atom": 4.97, "band_gap_eV": 0.0, "states_at_fermi_level_per_eV_per_atom": 0.52, "unenhanced_sommerfeld_coefficient_mJ_per_K2_per_mol_of_atoms": 1.22, "density_g_per_cm3": 8.2, "volume_Å3_per_atom": 19.87, "magnetic_order": "none", "dimensions_of_bonding": 3, "is_polar": false, "nearest_neighbours_Å": {"Rh–Ge": 2.45, "Ba–Ge": 3.41}, "neighbours": {"Ba": "8 Ge (4 at 3.41, 2 at 3.53 and 2 at 3.82 Å), 10 Rh (4 at 3.45, 2 at 3.48 and 4 at 3.54 Å) and 1 Ba at 3.71 Å", "Rh1": "4 Ge at 2.50 Å, 4 Rh at 3.01 Å and 4 Ba at 3.48 Å", "Rh2": "4 Ge at 2.49 Å, 4 Rh (2 at 2.94 and 2 at 3.01 Å) and 4 Ba at 3.54 Å [2 more Rh at 3.53 Å]", "Rh3": "4 Ge at 2.45 Å, 2 Rh at 2.94 Å and 4 Ba at 3.45 Å", "Ge": "5 Rh (2 at 2.45, 2 at 2.49 and 1 at 2.50 Å), 4 Ba (2 at 3.41, 1 at 3.53 and 1 at 3.82 Å) and 4 Ge (2 at 3.45, 1 at 3.46 and 1 at 3.59 Å)"}, "lowest_mixture_of_other_formulas": [{"formula": "BaRh3Ge2", "space_group": "Imma", "share_of_atoms": 0.545, "formation_energy_eV_per_atom": -0.715, "structure_is_from": "our own calculations"}, {"formula": "BaRh2Ge2", "space_group": "I4/mmm", "share_of_atoms": 0.455, "formation_energy_eV_per_atom": -0.824, "structure_is_from": "the Materials Project"}], "energy_above_that_mixture_meV_per_atom": 44}, "structure": {"cell": {"a": 5.882, "b": 10.523, "c": 14.124}, "sites": [["Ba", "8i", 0, 0, 0.3685], ["Rh", "4a", 0, 0, 0], ["Rh", "8e", 0.25, 0.25, 0], ["Rh", "8f", 0.25, 0.25, 0.25], ["Ge", "16m", 0, 0.1646, 0.1272]], "relaxed_in": "r²SCAN", "before_relaxation": {"source": "a calculated one from the Alexandria database", "space_group": "Fmmm", "cell": {"a": 5.914, "b": 10.517, "c": 14.383}, "sites": [["Ba", "8i", 0, 0, 0.3689], ["Rh", "4a", 0, 0, 0], ["Rh", "8e", 0.25, 0.25, 0], ["Rh", "8f", 0.25, 0.25, 0.25], ["Ge", "16m", 0, 0.1642, 0.1274]]}}, "notes_on_the_results": {"notes": ["The relaxed crystal is itself among the listed phases, one from Alexandria.", "No lower state came from starting with parallel or opposed spins."]}, "run_times": {"relaxation_and_ground_state": ["The learned potential PET-MAD, first guess at the structure, which DFT may not use (11 atoms): 13 s on 4 vCPUs (AMD EPYC).", "r²SCAN single point, 8 runs (11 atoms): from 12 s (48 k-points, spin-polarised) to 34 s (160 k-points, spin-polarised, light settings) on 4 vCPUs (AMD EPYC), summing to 2.7 min.", "r²SCAN single point, 4 runs: from 11 s (11 atoms, 480 k-points) to 33 s (22 atoms, 80 k-points, spin-polarised, light settings) on 16 vCPUs (AMD EPYC), summing to 94 s.", "r²SCAN relaxation (11 atoms, 240 k-points, 5 steps): 13 s on 16 vCPUs (AMD EPYC).", "r²SCAN single point with band energies (11 atoms, 240 k-points, bands at 195 k-points): 18 s on 16 vCPUs (AMD EPYC).", "Together these used 45 vCPU-minutes."]}}